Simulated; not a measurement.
{"title": "HF breaking the Si–Si dimer bond of (*O)(*Si)(*SiH)SiF, on Si(100)-(2×1), with one H on each dimer atom", "sort": "cleavage of a dimer bond", "process": "chemical etching, by neutral molecules or atoms in a vacuum, with no ions, light or solvent", "equation": "(*O)(*Si)(*SiH)SiF + HF(g) → (*O)(*Si)SiF₂ + *SiH₂", "notation": "A star marks an atom that is bound to the rest of the solid, a dot a dangling bond, and (g) one molecule or atom in the gas.", "surface": "Si(100)-(2×1), with one H on each dimer atom. An O atom was put into one of the reacting atom's bonds to the solid. On the reacting Si atom, F took the place of H.", "molecules": ["HF, hydrogen fluoride"], "series": [{"series": "A molecule breaks one of a surface atom's bonds (the etchant: HF; the surface: Si(100)-(2×1), with one H on each dimer atom; the site: 1; the bond: to *SiH (a dimer bond); the atom's end groups: F; the atom's bonds to the solid: 3; the O atoms in its back bonds: 1)", "what_changes": "the proton's relay", "here": "none"}, {"series": "A molecule breaks one of a surface atom's bonds (the etchant: HF; the proton's relay: none; the surface: Si(100)-(2×1), with one H on each dimer atom; the site: 1; the atom's end groups: F; the atom's bonds to the solid: 3; the O atoms in its back bonds: 1; the kind of bond: one to the solid)", "what_changes": "the bond", "here": "to *SiH (a dimer bond)"}, {"series": "A molecule breaks one of a surface atom's bonds (the etchant: HF; the proton's relay: none; the surface: Si(100)-(2×1), with one H on each dimer atom; the site: 1; the bond: to *SiH (a dimer bond); the atom's end groups: F; the atom's bonds to the solid: 3)", "what_changes": "the O atoms in its back bonds", "here": "1"}], "method": {"slab": "The slab was cut from the bulk crystal, with 7 atomic layers and an H-capped back. The lowest 2 layers and their H are held. For this record DFT relaxed all but the 32 held atoms of the slab's 81 (Si₅₆H₂₃OF), in a periodic cell of 10.87 by 10.87 Å at 90° (1.18 nm²) that is 25 Å high.", "dft": "Plane-wave PAW DFT, with a cutoff of 570 eV (around which the plane waves fade out), a 2×2 mesh of k-points shifted from Γ by 0.5 and 0.5 of a step, Gaussian smearing of 0.01 eV and a dipole correction. Each gas is one molecule in a box, at the same cutoff. Structures were converged on r²SCAN+rVV10's own forces, to 0.03 eV/Å unless a doubt says otherwise, by our optimiser, in which a learned potential only chooses the next point. Each energy is then a single point with a search for lower electronic states, magnetic ones included. The values in HSE06-D3(BJ), rev-vdW-DF2, RPBE and ωB97M-V are such single points on r²SCAN+rVV10's structures, and not those methods' own minima or saddles. RPBE has no dispersion term, so can put a state that dispersion binds, as it does a large adsorbed molecule, far too high.", "search": "Paths were searched with the potential PET-MAD (PET-MAD-S 1.6, learned from r²SCAN without spin), with D3(BJ) added. From 1 choice of reacting atoms it relaxed 108 poses with the bonds half made, tried to climb from 14 of them to saddles, and drove the bonds from 10 other starts, and found 21 paths, repeats included. 2 of the lowest paths were then tried in DFT. The record gives one that runs downhill from the gas if there is one, and otherwise the lowest, preferring those without side reactions. Each saddle has a negative curvature in DFT, and was followed down on both sides. A lower path, or another reaction altogether, may exist. Any barrier between the gas and the path's start wasn't searched for in DFT. Beside those counts, a second search from 28 new starts, with another learned potential, offered DFT one further path. The lowest product was also sought by a second search, from new starts.", "clusters": "A value “on a cluster” is the slab's in ωB97M-V, plus the named method's less ωB97M-V's on H12F2OSi6, which is cut from each structure around the reacting atoms, with H on its 10 cut bonds. A gas is its own cluster. Those runs are the DFT code's, all-electron and scalar-relativistic, with the functionals in x2c-TZVPPall with added diffuse functions, and with no counterpoise correction. CCSD(T) is on restricted Hartree–Fock orbitals, with a frozen core and frozen natural orbitals, in x2c-TZVPPall, and MP2 adds the step to x2c-QZVPPall with diffuse functions, without extrapolating. Whatever the cluster leaves out, such as most of a molecule's binding by dispersion, stays the hybrid's. As a test of the cut, the change from r²SCAN+rVV10 to ωB97M-V in the barrier differs by 0.02 eV between cluster and slab, or 1% of that value.", "zero_point_terms": "They are harmonic, from the vibrations of 10 atoms at and around the reacting bonds, with all the others held.", "warnings": "The optimiser's points go through the program's interface for dynamics, which can warn of a trajectory's energy whenever the search jumps to an unrelated structure. A real change of electronic state at a given structure shows against its single point, and is then listed as a doubt."}, "known_errors": ["Where 17 saddles from the same search were set against experiments, mostly for small molecules on silicon and metals, r²SCAN+rVV10's energy from the gas was off by 0.38 eV on average (70% of their mean size), and too low in 16. Against seven measured activation energies of eliminations from silanes, halodisilanes and germanes in the gas, r²SCAN+rVV10 with zero-point terms was off by 0.18 eV on average (8%), and missed our mark on the changes between like reactions (0.28 eV off, or about 100% of their mean size). On those molecules ωB97M-V (7%) and CCSD(T) (5%) met our marks. The highest step of one atom's removal didn't predict the measured activation energies of eight whole etches of Si and SiO₂, and missed our mark. Three of those, all by halogens or their atoms, had a stage for which no path to a stable product was found, and the other five were off by 0.8 eV on average (about 80%).", "In a random 44 steps with a whole barrier, a harder search from another seed moved that by a mean 0.04 eV (3%), and lowered no highest saddle by over 0.05 eV, but in two it found only a barrier 0.3 or 0.5 eV (5 or 48%) higher. Of eight with a partial or stray path, it lowered one by 1.05 eV (75% of those barriers' mean). Of 11 with no barrier, it gave a saddle in one. ", "Energies are electronic ones, extrapolated to no smearing, with no zero-point, thermal or entropy terms and no spin–orbit coupling. They hold for this slab and coverage, and the slab's size wasn't varied for this case."], "doubts": ["This is the flat monohydride, whereas a wafer that was last cleaned in HF is rougher and richer in H."], "reacting_bonds": {"mechanism_searched": "The reacting Si atom gains F, and the Si atom from which it parts gains H.", "site_and_mechanism": "directly", "bonds_to_form": ["Si49–F82", "Si52–H83"], "bonds_to_break": ["F82–H83", "Si49–Si52"]}, "outcome": "One saddle was found on the path.", "values": [{"quantity": "barrier", "definition": "The energy of the saddle less that of the adsorbed complex. The path itself starts 0.08 eV above the latter, and no barrier between those two was calculated.", "eV": {"r²SCAN+rVV10": 1.48, "CCSD(T) on a cluster": 1.81, "HSE06-D3(BJ)": 1.59, "rev-vdW-DF2": 1.42, "RPBE": 1.46, "ωB97M-V": 1.67}, "agreement": "The slab's 4 methods with dispersion span 0.25 eV, or 17% of r²SCAN+rVV10's value.", "zero_point_term_to_add_eV": {"r²SCAN+rVV10": -0.11}}, {"quantity": "saddle's energy from the gas", "definition": "The energy of the saddle less that of the reactants apart. It's negative where the saddle lies below the gas's level.", "eV": {"r²SCAN+rVV10": 1.1, "CCSD(T) on a cluster": 1.47, "HSE06-D3(BJ)": 1.27, "rev-vdW-DF2": 1.1, "RPBE": 1.4, "ωB97M-V": 1.31}, "agreement": "The slab's 4 methods with dispersion agree on the sign, and span 0.21 eV, or 19% of r²SCAN+rVV10's value. RPBE, without dispersion, has the same sign as r²SCAN+rVV10.", "zero_point_term_to_add_eV": {"r²SCAN+rVV10": -0.04}}, {"quantity": "reverse barrier", "definition": "The energy of the saddle less that of the path's end.", "eV": {"r²SCAN+rVV10": 3.04, "CCSD(T) on a cluster": 3.42, "HSE06-D3(BJ)": 3.01, "rev-vdW-DF2": 2.83, "RPBE": 2.72, "ωB97M-V": 3.3}, "agreement": "The slab's 4 methods with dispersion span 0.47 eV, or 15% of r²SCAN+rVV10's value.", "zero_point_term_to_add_eV": {"r²SCAN+rVV10": -0.08}}, {"quantity": "adsorption energy", "definition": "The energy of the adsorbed complex less that of the reactants apart. It's negative where the gas binds, before it reacts. Only places near the reacting sites were searched.", "eV": {"r²SCAN+rVV10": -0.37, "CCSD(T) on a cluster": -0.34, "HSE06-D3(BJ)": -0.31, "RPBE": -0.06, "ωB97M-V": -0.36}, "zero_point_term_to_add_eV": {"r²SCAN+rVV10": 0.07}}, {"quantity": "reaction energy", "definition": "The energy of the path's end less that of the reactants apart. It's negative where the step releases energy. The product is the minimum in which this path ends, and may not be the lowest.", "eV": {"r²SCAN+rVV10": -1.93, "CCSD(T) on a cluster": -1.95, "HSE06-D3(BJ)": -1.73, "rev-vdW-DF2": -1.74, "RPBE": -1.31, "ωB97M-V": -1.99}, "agreement": "The slab's 4 methods with dispersion agree on the sign, and span 0.26 eV, or 13% of r²SCAN+rVV10's value. RPBE, without dispersion, has the same sign as r²SCAN+rVV10.", "zero_point_term_to_add_eV": {"r²SCAN+rVV10": 0.04}}], "rate_constants": {"about": "log₁₀ of rates in s⁻¹ over one saddle at one site, by harmonic transition-state theory. Each takes its method's energies, and r²SCAN+rVV10's quantum vibrations of the atoms that the zero-point terms cover, with those under 50 cm⁻¹ raised to that. The spread is that of the methods with dispersion. It isn't the whole error, since tunnelling, other paths, anharmonic motion and the other atoms' entropy are left out. None is given where a barrier is too low for the theory, or from a molecule that the method binds by under 3kT. They haven't been checked against measurements, and aren't rates of growth or etching.", "tables": [{"of": "From the gas over the saddle. It's for a free site and an ideal gas at 1 Torr, and holds while adsorbed molecules mostly desorb again. None is given where they would mostly fill the site.", "rates": [{"celsius": 25, "log10_per_second": {"r²SCAN+rVV10": -14.6, "CCSD(T) on a cluster": -20.8, "HSE06-D3(BJ)": -17.5, "rev-vdW-DF2": -14.5, "RPBE": -19.7, "ωB97M-V": -18.1}, "spread_in_decades": 6.3}, {"celsius": 250, "log10_per_second": {"r²SCAN+rVV10": -7.0, "CCSD(T) on a cluster": -10.5, "HSE06-D3(BJ)": -8.6, "rev-vdW-DF2": -6.9, "RPBE": -9.9, "ωB97M-V": -9.0}, "spread_in_decades": 3.6}, {"celsius": 600, "log10_per_second": {"r²SCAN+rVV10": -2.8, "CCSD(T) on a cluster": -4.9, "HSE06-D3(BJ)": -3.8, "rev-vdW-DF2": -2.8, "RPBE": -4.5, "ωB97M-V": -4.0}, "spread_in_decades": 2.1}]}, {"of": "From the adsorbed complex over the saddle. The molecule can desorb instead, so this doesn't rank gases by how readily they react.", "rates": [{"celsius": 25, "log10_per_second": {"r²SCAN+rVV10": -10.9, "CCSD(T) on a cluster": -16.5, "HSE06-D3(BJ)": -12.7, "rev-vdW-DF2": -10.0, "RPBE": null, "ωB97M-V": -14.2}, "spread_in_decades": 6.5}, {"celsius": 250, "log10_per_second": {"r²SCAN+rVV10": -1.0, "CCSD(T) on a cluster": -4.2, "HSE06-D3(BJ)": -2.0, "rev-vdW-DF2": -0.4, "RPBE": null, "ωB97M-V": -2.9}, "spread_in_decades": 3.8}, {"celsius": 600, "log10_per_second": {"r²SCAN+rVV10": 4.3, "CCSD(T) on a cluster": 2.4, "HSE06-D3(BJ)": 3.7, "rev-vdW-DF2": 4.7, "RPBE": null, "ωB97M-V": 3.2}, "spread_in_decades": 2.3}]}, {"of": "Backwards from the path's end over the saddle.", "rates": [{"celsius": 25, "log10_per_second": {"r²SCAN+rVV10": -37.4, "CCSD(T) on a cluster": -43.9, "HSE06-D3(BJ)": -36.8, "rev-vdW-DF2": -33.9, "RPBE": -31.9, "ωB97M-V": -41.8}, "spread_in_decades": 10.0}, {"celsius": 250, "log10_per_second": {"r²SCAN+rVV10": -15.7, "CCSD(T) on a cluster": -19.4, "HSE06-D3(BJ)": -15.4, "rev-vdW-DF2": -13.7, "RPBE": -12.6, "ωB97M-V": -18.2}, "spread_in_decades": 5.7}, {"celsius": 600, "log10_per_second": {"r²SCAN+rVV10": -4.1, "CCSD(T) on a cluster": -6.4, "HSE06-D3(BJ)": -3.9, "rev-vdW-DF2": -2.9, "RPBE": -2.3, "ωB97M-V": -5.7}, "spread_in_decades": 3.5}]}]}, "notes": ["A separate search over sites and conformers found no product of this equation alone that lies more than 0.05 eV below this path's.", "HSE06-D3(BJ)'s values are less sure, since the program warned of the saddle (dispersion reference change)."], "states": {"about": "All of these are r²SCAN+rVV10's, unless a key names another method. An atom's number is its place in the cell, and a bonded neighbour is any atom within about 1.3 times the sum of the covalent radii, which at a saddle can be a mere contact. Energies count from the surface before the step, with any arriving gas far away. An imaginary wavenumber is from DFT's curvature along a direction that the optimiser's model gave, so its size is a lower limit. Stiff vibrations are the harmonic ones above 1300 cm⁻¹, of the atoms around the reacting bonds alone. Bader's charges are left out where their basins were doubtful, and on a slab with covalent bonds between like atoms, where their signs can mislead. Löwdin's are on another scale, and are too positive by the electrons that their orbitals miss, as their mean shows. A slab's gap and edges are those of the whole thin slab at its k-points, surface states and underside included, so they aren't the material's own. Those points omit Γ, so they can overstate even the slab's gap, and serve only to compare states. Where a molecule has no bound empty level, its LUMO is a state of its box. The dipole is the whole cell's, and is positive where its positive end is on top.", "in_order": [{"state": "the surface before the step", "is": "a minimum", "lengths_Å": {"Si49–Si52": 2.4}, "stiff_vibrations_per_cm": [2159], "bonded_neighbours_Å": {"Si49": "F81 1.60, O80 1.63, Si41 2.34, Si52 2.40", "Si52": "H75 1.49, Si44 2.35, Si43 2.36, Si49 2.40"}, "loewdin_charges_e": {"Si49": 1.18, "Si52": 0.07, "mean of all atoms": 0.04}, "gap_eV": {"r²SCAN+rVV10": 1.84, "HSE06-D3(BJ)": 2.27}, "band_edges_from_the_vacuum_eV": {"r²SCAN+rVV10": {"highest_filled": -5.54, "lowest_empty": -3.7}, "HSE06-D3(BJ)": {"highest_filled": -5.8, "lowest_empty": -3.52}}, "dipole_e_Å": -0.13}, {"state": "the arriving gas", "is": "a molecule of HF", "lengths_Å": {"F82–H83": 0.92}, "stiff_vibrations_per_cm": [4095], "bonded_neighbours_Å": {"F82": "H83 0.92", "H83": "F82 0.92"}, "loewdin_charges_e": {"F82": -0.46, "H83": 0.53, "mean of all atoms": 0.04}, "homo_lumo_gap_eV": {"r²SCAN+rVV10": 9.73, "HSE06-D3(BJ)": 10.74}}, {"state": "the adsorbed complex", "is": "a minimum off the path, the lowest that was found with the gas whole, which may lie at another site", "energy_eV": -0.37, "lengths_Å": {"F82–H83": 0.93, "H83–F81": 1.76, "H83–Si49": 2.77}, "stiff_vibrations_per_cm": [2159, 3809], "bonded_neighbours_Å": {"Si49": "O80 1.63, F81 1.63, Si41 2.33, Si52 2.40", "F81": "Si49 1.63", "F82": "H83 0.93", "H83": "F82 0.93"}, "loewdin_charges_e": {"Si49": 1.13, "F81": -0.47, "F82": -0.47, "H83": 0.5, "mean of all atoms": 0.04}, "gap_eV": {"r²SCAN+rVV10": 1.84, "HSE06-D3(BJ)": 2.27}, "dipole_e_Å": -0.08}, {"state": "the path's start", "is": "a minimum", "energy_eV": -0.3, "lengths_Å": {"Si49–F82": 3.18, "Si52–H83": 3.44, "F82–H83": 0.93, "Si49–Si52": 2.4}}, {"state": "the saddle", "is": "a saddle", "energy_eV": 1.1, "lengths_Å": {"Si49–F82": 1.98, "Si52–H83": 1.96, "F82–H83": 1.04, "Si49–Si52": 2.97}, "angles_deg": {"H83–F82–Si49": 81, "Si52–Si49–F82": 71, "F82–H83–Si52": 164, "Si49–Si52–H83": 45}, "imaginary_wavenumber_per_cm": 417, "stiff_vibrations_per_cm": [1995, 2085], "bonded_neighbours_Å": {"Si49": "F81 1.60, F82 1.98, O80 1.61, Si41 2.35", "Si52": "H75 1.51, Si44 2.33, Si43 2.36", "F82": "H83 1.04, Si49 1.98", "H83": "F82 1.04"}, "loewdin_charges_e": {"Si49": 1.35, "Si52": -0.07, "F82": -0.38, "H83": 0.36, "mean of all atoms": 0.04}, "gap_eV": {"r²SCAN+rVV10": 1.84, "HSE06-D3(BJ)": 2.29}, "dipole_e_Å": -0.12}, {"state": "the path's end", "is": "a minimum", "energy_eV": -1.93, "lengths_Å": {"Si49–F82": 1.59, "Si52–H83": 1.48, "F82–H83": 2.43, "Si49–Si52": 4.16}, "stiff_vibrations_per_cm": [2166, 2231], "bonded_neighbours_Å": {"Si49": "F82 1.59, F81 1.59, O80 1.61, Si41 2.30", "Si52": "H83 1.48, H75 1.49, Si43 2.35, Si44 2.35", "F82": "Si49 1.59", "H83": "Si52 1.48"}, "loewdin_charges_e": {"Si49": 1.62, "Si52": 0.27, "F82": -0.47, "H83": -0.04, "mean of all atoms": 0.04}, "gap_eV": {"r²SCAN+rVV10": 1.87, "HSE06-D3(BJ)": 2.31}, "dipole_e_Å": -0.15}]}, "structures": {"about": "Positions in Å of the reacting groups and the atoms that hold them, with the vacuum along +z. The minima and saddles are r²SCAN+rVV10's. The slab is periodic in its plane, so two bonded atoms may be printed a cell apart.", "the path's start": "Si41 4.25 6.78 13.72; Si43 3.99 1.46 13.77; Si44 6.77 4.15 13.71; Si49 3.60 5.08 15.19; Si52 5.06 3.18 14.99; H75 5.53 2.75 16.34; O80 2.02 4.78 14.93; F81 3.66 5.53 16.74; F82 2.75 3.10 17.53; H83 2.98 4.00 17.61", "the saddle": "Si41 4.27 6.75 13.71; Si43 4.02 1.47 13.77; Si44 6.77 4.15 13.72; Si49 3.31 5.46 15.43; Si52 5.12 3.14 15.03; H75 5.84 2.48 16.18; O80 1.90 4.87 14.95; F81 3.03 6.65 16.45; F82 3.36 4.36 17.09; H83 4.00 3.79 16.50", "the path's end": "Si41 4.22 6.86 13.67; Si43 4.02 1.39 13.74; Si44 6.75 4.12 13.76; Si49 3.01 5.97 15.41; Si52 5.48 2.64 15.07; H75 6.44 1.68 15.70; O80 2.10 4.71 15.02; F81 2.07 7.12 16.00; F82 3.92 5.56 16.65; H83 4.75 3.33 16.16"}, "run_times": ["relaxations with the learned potential PET-MAD and D3(BJ) (81 atoms): 48 s on 8 vCPUs (AMD EPYC).", "r²SCAN+rVV10 relaxation, with the learned potential PET-MAD choosing the steps, 8 runs (81 to 83 atoms): 30 to 63 s each on 16 vCPUs (AMD EPYC).", "r²SCAN+rVV10 single point, with a search for lower electronic states, 11 runs (81 to 83 atoms): 51 to 91 s each on 16 vCPUs (AMD EPYC, Intel Xeon).", "search for the step's paths with the learned potential PET-MAD and D3(BJ) (83 atoms): 689 s on 16 vCPUs (AMD EPYC).", "starts for a second search with the learned potential PET-MAD and D3(BJ) (83 atoms): 259 s on 8 vCPUs (AMD EPYC).", "searches for saddles and their ends with a learned potential, and not DFT (83 atoms): 28 s on one shared H100.", "single points on a second search's paths with the learned potential PET-MAD and D3(BJ) (83 atoms): 23 s on 4 vCPUs (Intel Xeon).", "r²SCAN+rVV10 relaxation of a molecule in the DFT code, with the learned potential PET-MAD choosing the steps (2 atoms): 11 s on 8 vCPUs (AMD EPYC).", "r²SCAN+rVV10 single point of a molecule in the DFT code, with a search for lower electronic states (2 atoms): 17 s on 8 vCPUs (AMD EPYC).", "r²SCAN+rVV10 search for saddles and their ends in the DFT code, with the learned potential PET-MAD choosing the steps (83 atoms): 569 s on 16 vCPUs (AMD EPYC).", "search for the lowest product with the learned potential PET-MAD and D3(BJ) (83 atoms): 136 s on 16 vCPUs (AMD EPYC).", "first guesses at the step's saddles with the learned potential PET-MAD and D3(BJ) (83 atoms): 253 s on 16 vCPUs (AMD EPYC).", "relaxations with a learned potential, and not DFT (83 atoms): 40 s on one shared H100.", "checks of the proposed structures with the learned potential PET-MAD and D3(BJ) (83 atoms): 20 s on 8 vCPUs (AMD EPYC).", "rev-vdW-DF2 single point of a molecule in the DFT code, with a search for lower electronic states (2 atoms): 9 s on 8 vCPUs (AMD EPYC).", "RPBE single point of a molecule in the DFT code, with a search for lower electronic states (2 atoms): 6 s on 8 vCPUs (AMD EPYC).", "HSE06-D3(BJ) single point of a molecule in the DFT code, with a search for lower electronic states (2 atoms): 12 s on 8 vCPUs (AMD EPYC).", "ωB97M-V single point of a molecule in the DFT code, with a search for lower electronic states (2 atoms): 30 s on 8 vCPUs (AMD EPYC).", "rev-vdW-DF2 single point, with a search for lower electronic states (81 atoms): 33 s on 16 vCPUs (AMD EPYC).", "RPBE single point, with a search for lower electronic states (81 atoms): 37 s on 16 vCPUs (AMD EPYC).", "HSE06-D3(BJ) single point, with a search for lower electronic states (81 atoms): 15 s on one H200.", "ωB97M-V single point, with a search for lower electronic states (81 atoms): 34 s on one H200.", "rev-vdW-DF2 single points on 3 structures in the DFT code, with a search for lower electronic states (83 atoms): 151 s on 16 vCPUs (AMD EPYC).", "RPBE single points on 3 structures in the DFT code, with a search for lower electronic states (83 atoms): 97 s on 16 vCPUs (AMD EPYC).", "HSE06-D3(BJ) single points on 3 structures in the DFT code, with a search for lower electronic states (83 atoms): 38 s on one H200.", "ωB97M-V single points on 3 structures in the DFT code, with a search for lower electronic states (83 atoms): 108 s on one H200.", "r²SCAN+rVV10 force constants by finite differences in the DFT code, 4 runs (81 to 83 atoms): 322 to 897 s each on 16 vCPUs (AMD EPYC, Intel Xeon).", "r²SCAN+rVV10 force constants by finite differences in the DFT code (2 atoms): 25 s on 8 vCPUs (AMD EPYC).", "single points of a molecule or a capped cluster in HSE06-D3(BJ), ωB97M-V, r²SCAN+rVV10, in a triple-zeta basis, in the DFT code, 5 runs (2 to 21 atoms): 3 to 32 s each on 8 vCPUs (AMD EPYC).", "CCSD(T) of a molecule or a capped cluster in a triple-zeta basis, with MP2 in a quadruple-zeta one, in the DFT code, 4 runs (19 to 21 atoms): 132 to 390 s each on 16 vCPUs (AMD EPYC, Intel Xeon).", "CCSD(T) of a molecule or a capped cluster in a triple-zeta basis, with MP2 in a quadruple-zeta one, in the DFT code (2 atoms): 4 s on 8 vCPUs (AMD EPYC)."]}